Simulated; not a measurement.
{"formula": "Ge2S3", "space_group": "Pnma", "property": "point defect", "of": {"defect": "P on S's site", "site": ["S", "4c", 0.025, 0.25, 0.3962]}, "method": {"name": "r²SCAN+rVV10 supercell at one k-point, searched from several starting structures in PBEsol, corrected for its size, and set against HSE06's band edges", "program": "VASP 6.6.1, with our DFT code for the band edges and the permittivity, and pydefect 0.10.1 for the correction", "known_error": "Twenty-four acceptors' levels were 0.26 eV from measured ones on average, and mostly too deep; formation energies were 0.5 eV off for Schottky and Frenkel pairs, nearly all in halides, and a like calculation of neutral oxygen vacancies was 0.8 eV off."}, "caution": "Some of these results are doubtful; see the notes after them.", "structure": {"cell": {"a": 8.741, "b": 3.472, "c": 13.639}, "sites": [["Ge", "4c", 0.0546, 0.25, 0.1631], ["Ge", "4c", 0.1523, 0.25, 0.5518], ["S", "4c", 0.025, 0.25, 0.3962], ["S", "4c", 0.1759, 0.25, -0.0011], ["S", "4c", 0.2664, 0.25, 0.709]], "relaxed_in": "r²SCAN+rVV10", "starting_structure": "a guess, made by putting other elements into another crystal's structure, and relaxing or resizing it with learned potentials"}, "values": {"host_band_gap_eV": 0.99, "stable_charges": [1, -1], "further_charges_may_be_stable": true, "transition_levels": [{"charges": "+1/-1", "above_valence_band_eV": 0.08, "below_conduction_band_eV": 0.91}], "formation_energy_with_fermi_level_at_valence_band_top_eV": {"+1": 1.16, "-1": 1.33}, "formation_energy_with_fermi_level_in_mid_gap_eV": 0.83, "growth_for_these_energies": {"favours_the_defect": "most", "chemical_potentials_from_elements_at_0_K_eV": {"P": -0.09, "S": -0.6}, "in_equilibrium_with": ["the phases into which the crystal would decompose, in its place", "solid GeS₂ from the Materials Project", "solid GePS (structure by analogy)"]}}, "ground_state": {"method": "r²SCAN+rVV10", "program": "our DFT code", "energy_above_hull_meV_per_atom": 83, "magnetic_order": "none"}, "notes_on_the_results": {"notes": ["Charges from +1 to −1 were calculated, in a supercell of 80 atoms whose images lie 11.2 Å apart. There, at one mean-value k-point, away from Γ, VASP relaxed twelve defect structures with PBEsol, and then, with r²SCAN+rVV10, the best at each charge that the defect held. A relaxation stops, often at its first step in the second functional, once it is predicted to gain under 4 meV more in the first or 8 meV in the second, and that gain is counted. One that runs out of steps may have up to 50 meV left. The size correction (after Kumagai and Oba) uses a static permittivity of 13 to 21 by axis. Of three sites it is on the one that is lowest at a charge of −1, by 0.16 and 0.33 eV in PBEsol. Its other charges were started only there, and on another site its levels may differ.", "Aligned by the mean electrostatic potential, HSE06's valence-band top lies 0.24 eV below r²SCAN+rVV10's, and its conduction-band bottom 0.23 eV above r²SCAN+rVV10's, whose gap is 0.52 eV with the supercell's settings. Unless it is said below, a deep level stays put while those edges move, so its depth changes by that edge's shift.", "The level (+1/−1) takes more than one electron at once, but there the charge 0 lies 0.05 eV higher by a hydrogen-like estimate, so near that a negative U isn't shown.", "At a charge of −1, it has 4 Ge at 2.38 to 2.90 Å, where S had 3 Ge at 2.40 to 2.43 Å. At a charge of +1, it has 1 S at 2.06 Å and 2 Ge at 2.36 Å, where S had 3 Ge at 2.40 to 2.43 Å (of which 1 Ge is now 2.73 Å away), and lies 1.6 Å off the site.", "These energies put the crystal 83 meV per atom above its competing phases of other formulas, so it is taken as level with them, which narrows the chemical potentials' range or fixes them.", "No growth is in equilibrium with so unstable a crystal. Its own atoms' chemical potentials are on average 0.08 eV higher than those that are used, and one element's may be many times that, which would shift the formation energies, but not the levels.", "The level (+1/−1) lies so near the valence-band top that the charge +1 may not be stable. Only the nearest neighbours are listed, so longer bonds may be left out.", "The remaining notes are on the crystal's structure and ground state.", "At its size, the gap in r²SCAN+rVV10 is typically 20 to 40% too narrow, by our tests, and can be under half the real one."]}, "run_times": {"this_property": ["Our DFT code, r²SCAN single point, 2 runs (20 atoms): 10 s (20 k-points) and 21 s (96 k-points) on 4 vCPUs.", "Our DFT code, r²SCAN single point with band energies, 2 runs (20 atoms, 60 k-points): 8 s (bands at 26 k-points) and 14 s (bands at 85 k-points) on 16 vCPUs (AMD EPYC).", "Our DFT code, r²SCAN single point with band energies (20 atoms, 60 k-points, bands at 7 k-points): 15 s on 4 vCPUs (AMD EPYC).", "Our DFT code, HSE06 single point with band energies (20 atoms, 32 k-points, bands at 5 k-points): 3.5 min on 32 vCPUs (AMD EPYC).", "Our DFT code, r²SCAN single point with band energies (20 atoms, 72 k-points, bands at 4 k-points): 23 s on 4 vCPUs (Intel Xeon).", "Our DFT code, r²SCAN DFPT Γ-point phonons, permittivity and Born charges with their ground state (20 atoms, 96 k-points, further k-points of its own for the field's response): 1.8 min on 16 vCPUs (AMD EPYC).", "pydefect, finite-size charge corrections, 11 runs: 2 s each on 4 vCPUs, summing to 22 s.", "Its runs, timed or not, include those on the perfect crystal, and any on an element, but not those behind its hull of competing phases."]}}